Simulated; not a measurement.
{"formula": "Pd4PtCu5", "space_group": "P4/mmm", "property": "electric field gradients and quadrupole couplings", "method": {"name": "r²SCAN", "program": "dft", "known_error": "These runs use's own PAW data, which differ from the ground state's."}, "notes": ["The gradients are for atoms at rest. Vzz is the tensor's principal value of largest size. A coupling is the size of eQVzz/h, for the isotope's tabulated quadrupole moment Q (Stone, IAEA, INDC(NDS)-0833, 2021). A site's number counts its element's sites in the structure's order.", "Spin–orbit coupling is left out, which can move the gradients at and beside Pt. In our tests it moved some heavy elements' by next to nothing, and Bi's in Bi₂Se₃ by over half.", "We haven't compared a gradient at Pt with measurement, so the known error doesn't cover it."], "caution": "Some of these results are doubtful; see the notes after them.", "structure": {"cell": {"a": 2.97, "c": 15.031}, "sites": [["Pd", "2g", 0, 0, 0.2013], ["Pd", "2g", 0, 0, 0.4004], ["Pt", "1a", 0, 0, 0], ["Cu", "1d", 0.5, 0.5, 0.5], ["Cu", "2h", 0.5, 0.5, 0.1011], ["Cu", "2h", 0.5, 0.5, 0.3009]], "relaxed_in": "r²SCAN", "starting_structure": "a calculated one from the Alexandria database"}, "values": {"sites": {"Pd1": {"Vzz_1e21_V_per_m2": null}, "Pd2": {"Vzz_1e21_V_per_m2": null}, "Pt": {"Vzz_1e21_V_per_m2": -2.34, "asymmetry": 0.0, "Vzz_axis": "along c"}, "Cu1": {"Vzz_1e21_V_per_m2": 0.01}, "Cu2": {"Vzz_1e21_V_per_m2": -0.16, "asymmetry": 0.0, "isotope": "63Cu", "quadrupole_coupling_size_MHz": 0.834, "highest_NQR_line_MHz": 0.417}, "Cu3": {"Vzz_1e21_V_per_m2": 0.07, "asymmetry": 0.0, "isotope": "63Cu", "quadrupole_coupling_size_MHz": 0.394, "highest_NQR_line_MHz": 0.197}}}, "ground_state": {"method": "r²SCAN", "program": "dft", "energy_above_hull_meV_per_atom": 10, "magnetic_order": "none"}, "notes_on_the_results": {"notes": ["In 10²¹ V/m², Vzz comes out as −0.03 (asymmetry 0.00) at Pd1 and +0.21 (asymmetry 0.00) at Pd2. That isn't given as a value, since it changes much with the k-points.", "At Pt, a coarser mesh of k-points changes the gradient by 6%.", "By Löwdin's projections in the DFT code, Pt's d orbitals hold 9.21 electrons, and dxy + dx²−y² − (dxz + dyz)/2 − dz² is −0.07, with z along the axis of Vzz. These counts move charge from anions to cations, so they compare only between sites with like neighbours, and to about 0.03 electron. A positive imbalance makes Vzz more positive, but uneven p orbitals, which aren't counted, often outweigh it.", "The gradient at Pt is what is left of large parts that cancel.", "At Cu1, Cu2 and Cu3, a coarser mesh of k-points may change the gradient by up to a quarter, or by 0.04 × 10²¹ V/m² where it is small.", "At Cu1 the asymmetry comes out as 0.00, and 63Cu's coupling and highest NQR line as 0.03 and 0.015 MHz. Only Vzz is given as a value, and it shows only that the gradient is near zero, since in a metal so small a one may be mostly the k-mesh's noise."]}, "run_times": {"this_property": ["r²SCAN single point with electric field gradients (10 atoms, 3,136 k-points): 90 s on 4 vCPUs (Intel Xeon).", "r²SCAN single point with electric field gradients on a coarser k-mesh as a check (10 atoms, 1,350 k-points): 38 s on 4 vCPUs (Intel Xeon).", "r²SCAN single point (10 atoms, 676 k-points): 39 s on 4 vCPUs (AMD EPYC).", "Together these used 11 vCPU-minutes."]}}